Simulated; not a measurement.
{"formula": "SrCl2", "space_group": "Fm-3m", "property": "the elastic constants, and the bulk, shear and Young's moduli", "method": {"name": "small strains, starting from the crystal as relaxed in revPBE", "program": "our DFT code", "run_in": "revPBE", "as_run": ["Our DFT code strained the relaxed crystal, in revPBE."], "in_general": "The cell is strained slightly along each independent direction, its atoms are relaxed, and the elastic constants are read from the stresses, in the ground state's own method and magnetic order. The moduli are Hill's means for a dense polycrystal at 0 K. They say how a perfect crystal gives at first, and nothing of when it yields or breaks. Our DFT code, VASP or ABINIT gives the forces and stresses, and our own scripts fit the constants to them. Outside our DFT code they also relax the atoms, and they correct VASP's stress for its cutoff."}, "notes": ["Our DFT code strained the relaxed crystal, in revPBE."], "caution": "Some of these results are doubtful; see the notes after them.", "values": {"bulk_modulus_in_GPa": 29, "shear_modulus_in_GPa": 12, "Young's_modulus_in_GPa": 31}, "structure": {"cell": {"a": 7.147}, "sites": [["Sr", "4a", 0, 0, 0], ["Cl", "8c", 0.25, 0.25, 0.25]], "relaxed_in": "revPBE", "starting_structure": "a measured one from the Crystallography Open Database"}, "notes_on_the_results": {"notes": ["Elastic constants in GPa (atoms relaxed under strains of about 1%): C₁₁ = 60.8, C₁₂ = 13.6, C₄₄ = 6.8.", "A polycrystal, by Hill's mean: bulk modulus 29.3 GPa, shear modulus 11.5 GPa, Young's modulus 30.5 GPa, Poisson's ratio 0.33. The crystal is so anisotropic that the mean is only a rough guide, since Reuss's and Voigt's bounds put the shear modulus between 9.5 and 13.5 GPa."]}, "run_times": {"this_calculation": ["Our DFT code, revPBE relaxation in a fixed cell for the elastic constants, 2 runs (3 atoms, 6×6×6 k-mesh, 3 steps): 3 to 9 s each on 4 vCPUs (Intel Xeon)."]}}